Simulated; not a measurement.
{"fragment": "SiH", "formula": "SiH", "face": "NiSi₂(111)", "about": "Part of a network of reactions for the thermal atomic layer deposition of NiSi2 on itself. The slab was cut from the crystal at rev-vdW-DF2's lattice (a = 5.437 Å), and is 10.9 Å thick, with its lowest 50% of atoms held and Si outermost. In rev-vdW-DF2 it had the lowest surface energy of 18 endings of 9 low-index faces that aren't polar, each in its smallest cell, at chemical potentials midway between those of the film's equilibria with its two neighbouring solids. In rev-vdW-DF2's tests of this slab with Cl, CO and an adatom, a finer k-mesh than the energies' moved an energy of adsorption by up to 0.02 eV (2.5%), a wider cell (where the site was the same) by 0.009 eV (1.1%), and more held layers by 0.01 eV (1.2%), where the percentages are of those energies' mean size.", "method": "Plane-wave PAW DFT. rev-vdW-DF2 made the structures and vibrations, from starts that learned potentials proposed, and r²SCAN+rVV10, optB88-vdW and RPBE are single points on those structures. optB88-vdW is close kin to rev-vdW-DF2, so their agreement shows little, and RPBE has no dispersion, so it binds large fragments too weakly. A star marks what is adsorbed. Each fragment is alone in its cell on a clean face, where a film that grows is crowded and rough. Energies are electronic, with no zero-point energy unless they say so. The slab is Ni36Si72, with its lowest 54 atoms held, in a cell of 1.15 nm² by 27.5 Å, with a dipole correction. Its k-mesh is 2×2 shifted for structures and 3×3 shifted for energies, which are extrapolated from a Gaussian smearing of 0.2 eV. Each energy had a search for lower electronic states. rev-vdW-DF2's also tested for a magnet, and the other methods have spin only where it found one. Free molecules and solids were relaxed in rev-vdW-DF2 too, in cells and meshes of their own, and each method has one cutoff for them and the slab. Atoms count as bonded within 1.22 times the sum of their covalent radii plus 0.1 Å, and hollows of different stacking aren't told apart. Wavenumbers are with the slab held still, so by the reduced mass the stretch of a bond to one of its atoms is too low, by up to about half where that atom is much the lighter.", "search": "The learned potential PET-MAD relaxed 32 starts, which were made by docking it at random sites. It then tried 16 changes to the lowest. Another learned potential relaxed 48 more starts. DFT relaxed 3 of the proposed structures.", "known_errors": ["Against 9 binding energies of H, O and small molecules on Ru, Rh and Ir, derived from measurements, the mean absolute error was 0.33 eV (29% of the mean size) in rev-vdW-DF2, 0.49 (43%) in r²SCAN+rVV10, 0.33 (29%) in optB88-vdW and 0.29 (25%) in RPBE. In rev-vdW-DF2, all of them were too strong. RPBE's error is mostly that of NH₃ and two alkanes, which it binds too weakly or not at all. In rev-vdW-DF2, 7 differences between them of over 0.2 eV (0.61 on average) were 25% off, and 100% had the right sign. So rev-vdW-DF2 missed our pass mark (0.2 eV and 25%, with differences under 50% off and 85% right in sign). Trends between faces are barely tested. No measured case had a halogen, a precursor or a large ligand, or was on Mo or a compound.", "A random 75 early fragments were searched again, about three times as hard and from another seed. In rev-vdW-DF2 that found a state over 0.1 eV lower (3% of a mean formation energy) in 6 of them, by at most 0.8 eV. The larger ones among them had had about 50 to 65 starts on PET-MAD, where later ones have 112."], "formation_energy_eV": {"reaction": "SiH4(g) → SiH* + 1.5 H2(g)", "rev-vdW-DF2": -0.13, "r²SCAN+rVV10": -0.1, "optB88-vdW": -0.07, "RPBE": 0.13, "range": "0.26 eV, 242% of their mean size (0.06 eV without RPBE)", "signs": "differ, but only by RPBE's"}, "in_rev-vdW-DF2": {"bonded": "Si to 1 Ni and 2 Si", "bonds_to_the_slab_Å": {"Si1–Si(s)": [2.38, 2.38], "Si1–Ni(s)": [2.42]}, "own_bonds_Å": {"Si1–H2": 1.51}, "bader_charge_e": 0.03, "bader_charges_e": {"Si1": 0.64, "H2": -0.61}, "work_function_eV": {"clean": 4.74, "with_it": 4.72}, "d_band_centre_of_the_bonded_atoms_when_clean_eV": -2.67, "largest_move_of_a_slab_atom_Å": 0.15, "wavenumbers_cm-1": "128 242 253 400 527 2026", "poses_and_their_eV_above_it_on_the_structures_mesh": [["Si to 1 Ni and 2 Si", 0.0], ["Si to 1 Ni and 3 Si", 0.07]], "structure_Å": "Si1 0.00 0.00 1.48; H2 -0.01 1.23 2.36; Ni(s) 0.00 0.62 -0.86; Si(s) 1.87 -0.55 0.11; Si(s) -1.87 -0.55 0.12"}, "run_times": ["a search for a fragment's poses with the learned potential PET-MAD (110 atoms): 229 s on 16 vCPUs (AMD EPYC).", "relaxations with a learned potential, and not DFT (110 atoms): 5 s on one shared H100.", "rev-vdW-DF2 relaxation of a slab, 4 runs (108 to 110 atoms): 33 to 144 s each on 16 vCPUs (AMD EPYC).", "rev-vdW-DF2 single point on a slab, with a search for lower electronic states, 4 runs (108 to 110 atoms): 26 to 412 s each on 16 vCPUs (AMD EPYC).", "r²SCAN+rVV10 single point on a slab, with a search for lower electronic states, 2 runs (108 to 110 atoms): 128 to 236 s each on 16 vCPUs (AMD EPYC).", "optB88-vdW single point on a slab, with a search for lower electronic states, 2 runs (108 to 110 atoms): 47 to 90 s each on 16 vCPUs (AMD EPYC).", "RPBE single point on a slab, with a search for lower electronic states, 2 runs (108 to 110 atoms): 45 to 62 s each on 16 vCPUs (AMD EPYC).", "rev-vdW-DF2 force constants of an adsorbate by finite differences in the DFT code (110 atoms): 220 s on 16 vCPUs (AMD EPYC)."]}